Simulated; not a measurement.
{"formula": "Ti6C3O2N", "space_group": "C2/m", "property": "electric field gradients and quadrupole couplings", "method": {"name": "r²SCAN", "program": "dft", "known_error": "In our tests on 74 crystals, 83 quadrupole couplings of various elements lay typically 10% from the measured ones, and within 25% four times in five, though small ones can be far off."}, "notes": ["The gradients are for atoms at rest. Vzz is the tensor's principal value of largest size. A coupling is the size of eQVzz/h, for the isotope's tabulated quadrupole moment Q (Stone, IAEA, INDC(NDS)-0833, 2021). A site's number counts its element's sites in the structure's order."], "structure": {"cell": {"a": 5.243, "b": 9.084, "c": 5.297, "beta": 109.3}, "sites": [["Ti", "4i", 0.2666, 0, 0.7597], ["Ti", "8j", 0.2503, 0.1611, 0.2329], ["C", "2a", 0, 0, 0], ["C", "4g", 0, 0.3325, 0], ["O", "4h", 0, 0.1663, 0.5], ["N", "2d", 0, 0.5, 0.5]], "relaxed_in": "r²SCAN", "starting_structure": "a calculated one from the Alexandria database"}, "values": {"sites": {"Ti1": {"Vzz_1e21_V_per_m2": -2.79, "asymmetry": 0.33, "isotope": "49Ti", "quadrupole_coupling_size_MHz": 16.7, "highest_NQR_line_MHz": 3.54}, "Ti2": {"Vzz_1e21_V_per_m2": -2.68, "asymmetry": 0.5, "isotope": "49Ti", "quadrupole_coupling_size_MHz": 16.0, "highest_NQR_line_MHz": 3.34}, "C1": {"Vzz_1e21_V_per_m2": 0.8, "asymmetry": 0.04}, "C2": {"Vzz_1e21_V_per_m2": -0.42, "asymmetry": 0.45}, "O": {"Vzz_1e21_V_per_m2": -0.51, "asymmetry": 0.34, "isotope": "17O", "quadrupole_coupling_size_MHz": 0.318, "highest_NQR_line_MHz": 0.093}, "N": {"Vzz_1e21_V_per_m2": -0.45, "asymmetry": 0.7, "Vzz_axis": "at 29° to its shortest bond (to Ti)", "isotope": "14N", "quadrupole_coupling_size_MHz": 0.221, "highest_NQR_line_MHz": 0.204}}}, "ground_state": {"method": "r²SCAN", "program": "dft", "energy_above_hull_meV_per_atom": 0, "magnetic_order": "none"}, "notes_on_the_results": {"notes": ["By Löwdin's projections, N's p orbital along the axis of Vzz holds 1.44 electrons, and the two across it 1.44 each on average. These counts move charge from anions to cations, so they compare only between sites with like neighbours, and to about 0.03 electron. In our tests an imbalance of under 0.2 electron followed the gradient poorly.", "At Ti1, Ti2, C1, C2 and O, a coarser mesh of k-points may change the gradient by up to a quarter, or by 0.04 × 10²¹ V/m² where it is small."]}, "run_times": {"this_property": ["r²SCAN single point with electric field gradients, 2 runs (12 atoms): 11 s (768 k-points) and 16 s (12×12×12 k-mesh) on 16 vCPUs (AMD EPYC).", "r²SCAN single point (12 atoms, 768 k-points): 17 s on 16 vCPUs (AMD EPYC).", "Together these used 12 vCPU-minutes."]}}